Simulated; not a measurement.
{"formula": "V8Sn", "space_group": "I4/mmm", "property": "plasma frequency and Fermi velocity", "method": {"name": "r²SCAN", "program": "The DFT code and BoltzTraP2 26.3.1", "known_error": "In our tests on 28 metals, its plasma frequencies missed the measured ones by 13% in the median and were mostly too high, most of all in the magnets Fe and FeSn, at 1.7 and 2.6 times the measured."}, "notes": ["BoltzTraP2 interpolated the bands from 1586 irreducible k-points. The sums over the Fermi surface are at 300 K, without spin–orbit coupling, averaged over magnetic domains. The plasma frequency is Drude's, unscreened. All electrons are taken to have one mean free path λ, which isn't calculated. Correlations that make electrons heavier are left out.", "These are the figures of the magnetic order that is given, and can change much with that order."], "caution": "The crystal's structure or ground state is in some doubt; see the notes after the results.", "values": {"plasma_frequency_eV": 2.71, "rms_fermi_velocity_1e5_m_per_s": 2.05, "resistivity_times_mean_free_path_1e-16_ohm_m2": 15.1, "lowest_plasma_frequency_eV": 1.93, "highest_plasma_frequency_eV": 3.81, "resistivity_times_mean_free_path_along_best_axis_1e-16_ohm_m2": 7.97, "resistivity_times_mean_free_path_along_worst_axis_1e-16_ohm_m2": 27.1}, "structure": {"cell": {"a": 9.125, "c": 3.079}, "sites": [["V", "8h", 0.3219, 0.3219, 0], ["V", "8i", 0.3402, 0, 0], ["Sn", "2a", 0, 0, 0]], "relaxed_in": "r²SCAN", "starting_structure": "a calculated one from the Alexandria database"}, "ground_state": {"method": "r²SCAN", "program": "dft", "energy_above_hull_meV_per_atom": 32, "magnetic_order": "antiferromagnetic", "kind_of_order_is_decided_in_this_method": false}, "notes_on_the_results": {"notes": ["The plasma frequency is 1.93 eV in the ab plane and 3.81 along c, with a root mean square of 2.71.", "The resistivity times λ is 27.1 × 10⁻¹⁶ Ω m² in the ab plane and 7.97 along c, with a harmonic mean of 15.1.", "The remaining notes are on the crystal's structure and ground state.", "The magnetic order is undecided, since the lowest states are too close to rank with confidence. Only some starts reach its moments, and DFT often gives such a metal moments that the real one lacks, so this one's may not be real."]}, "run_times": {"this_property": ["r²SCAN single point with band energies, 11 runs (18 atoms, 384 k-points, spin-polarised): from 59 s (bands at 88 k-points) to 2.1 min (bands at 396 k-points) on 16 vCPUs (AMD EPYC), summing to 16 min.", "BoltzTraP2, band interpolation and Boltzmann transport, 4 runs (18 atoms): from 7 s (30 bands, 88 irreducible k-points) to 17 s (32 bands, 1,586 irreducible k-points) on 4 vCPUs (AMD EPYC), summing to 40 s.", "Together these used 4.4 vCPU-hours."]}}